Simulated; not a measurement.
{"formula": "Mn3Cr3Sb2O16", "space_group": "Cm", "property": "orbital make-up of the electronic states", "method": {"name": "r²SCAN+U (U = 1.7 eV on Mn and 1 eV on Cr), with Löwdin's projections of the states", "program": "our DFT code", "known_error": "In our tests on eleven compounds of Cr to Ni, VASP's U, which acts on other orbitals than our DFT code's, gave the d states 1 to 9 points more of the valence edge, in one made the lowest empty state another band's, and moved the d states' centre up by up to 0.4 eV and the anion's p down by up to 0.6 in the five where those were compared, while another choice of orbitals often changes a share by 10 to 60% of itself."}, "notes": ["Our DFT code projects the states on free atoms' orbitals, made orthogonal by Löwdin's method, and our own script averages over energy, so counts and shares are approximate.", "A shell's centre is the mean energy of the middle 80% of its filled states, over all its element's atoms, and its marks are the means around their 10% and 90% points. Its count includes its share of the bonds, so a formally empty shell has one too.", "What a shell has below the lowest energy that is counted, as in the 2s bands of N, O and F, is left out, so its count can be short.", "Energies are from the valence-band top, and states are counted down to −12 eV, or −17 for Sb 5s. A shell may have gaps between its marks, so its centre is a mean and needn't be a level. Weight in a distant band can pull a mark far out, and the centre too.", "The U lowers the filled states of the shell that it acts on and raises the empty ones, so these figures depend on its size.", "The shares of the highest filled and the lowest empty state are means over any states that are degenerate with them. Those within 0.3 eV can differ, since a flatter band nearby can outweigh that state.", "The rest of the states lies in shells that aren't named, such as most elements' outer s, or in no orbital, as between the atoms. Most metals' empty p shells aren't projected on, so their neighbours' counts and shares take in part of that weight.", "These states are calculated without spin–orbit coupling, which would split Sb 5p.", "The remaining notes are on the crystal's structure and ground state.", "In our tests on oxides, the gap in r²SCAN with a U missed measured ones by 0.5 eV on average, and was about as often too wide as too narrow.", "r²SCAN+U can choose the wrong magnetic order, or give one to a crystal that really has none."], "caution": "The crystal's structure or ground state is in some doubt; see the notes after the results.", "values": {"filled_shells": {"Mn 3d": {"electrons_per_atom": 4.8, "centre_eV": -4.66, "lower_mark_eV": -6.7, "upper_mark_eV": -2.2}, "Cr 3d": {"electrons_per_atom": 4.0, "centre_eV": -2.62, "lower_mark_eV": -5.7, "upper_mark_eV": -0.3}, "Sb 5s": {"electrons_per_atom": 0.7, "centre_eV": -8.91, "lower_mark_eV": -9.4, "upper_mark_eV": -5.1}, "Sb 5p": {"electrons_per_atom": 1.0, "centre_eV": -5.7, "lower_mark_eV": -6.9, "upper_mark_eV": -3.0}, "O 2p": {"electrons_per_atom": 4.9, "centre_eV": -3.61, "lower_mark_eV": -6.3, "upper_mark_eV": -1.5}}, "shares_within_0.3_eV_of_the_valence_band_top_percent": {"Cr 3d": 53, "O 2p": 41, "Mn 3d": 2, "Sb 5p": 1, "the rest": 3}, "shares_within_0.3_eV_of_the_conduction_band_bottom_percent": {"Cr 3d": 50, "O 2p": 42, "Mn 3d": 3, "the rest": 4}, "shares_of_the_highest_filled_state_percent": {"Cr 3d": 52, "O 2p": 42, "Mn 3d": 2, "the rest": 3}, "shares_of_the_lowest_empty_state_percent": {"Cr 3d": 51, "O 2p": 37, "Mn 3d": 5, "the rest": 7}, "other_spins_edge_below_the_valence_band_top_eV": 1.35, "other_spins_edge_above_the_conduction_band_bottom_eV": 1.99, "top_and_bottom_have_opposite_spins": false}, "structure": {"cell": {"a": 10.054, "b": 5.785, "c": 9.126, "beta": 91.18}, "sites": [["Mn", "2a", 0, 0, 0], ["Mn", "4b", 0.0867, 0.2519, 0.496], ["Cr", "2a", 0.3395, 0, 0.4953], ["Cr", "4b", 0.2534, 0.2552, 0.9932], ["Sb", "2a", 0.5021, 0, 0.2172], ["Sb", "2a", 0.8371, 0, 0.7165], ["O", "2a", 0.0059, 0, 0.6073], ["O", "2a", 0.1645, 0, 0.3985], ["O", "2a", 0.1682, 0, 0.9082], ["O", "2a", 0.3343, 0, 0.1104], ["O", "2a", 0.511, 0, 0.6003], ["O", "2a", 0.6523, 0, 0.3752], ["O", "2a", 0.6905, 0, 0.8662], ["O", "2a", 0.8406, 0, 0.1019], ["O", "4b", 0.0863, 0.2492, 0.1081], ["O", "4b", 0.2521, 0.2469, 0.6092], ["O", "4b", 0.4133, 0.2819, 0.8732], ["O", "4b", 0.4348, 0.2243, 0.3712]], "relaxed_in": "r²SCAN+U (U = 1.7 eV on Mn and 1 eV on Cr)", "starting_structure": "a calculated one from the Materials Project"}, "ground_state": {"method": "r²SCAN+U", "program": "our DFT code", "energy_above_hull_meV_per_atom": 88, "magnetic_order": "ferromagnetic", "kind_of_order_is_decided_in_this_method": false}, "notes_on_the_results": {"notes": ["The remaining notes are on the crystal's structure and ground state.", "The magnetic order is undecided, since the lowest states are too close to rank with confidence.", "The electrons with a U may settle in several states, and this is the lowest that a search found in this cell."]}, "run_times": {"this_property": ["Our DFT code, r²SCAN+U single point with density of states (24 atoms, 196 k-points, 726-point k-mesh for the density of states, spin-polarised): 4.6 min on 16 vCPUs (AMD EPYC)."]}}